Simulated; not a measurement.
{"formula": "Sr2Hf3O8", "space_group": "C2/m", "property": "Raman spectrum", "method": {"name": "harmonic modes at Γ, from force constants, Born charges and Raman tensors by perturbation theory in r²SCAN, with Placzek's formula for a powder's areas at 532 nm and 300 K, off resonance", "program": "The DFT code, with our own scripts for the modes, their symmetries and their areas", "known_error": "In our tests on 40 insulators, half of 110 measured Raman lines were met within 1.4%, and nine in ten within 7%; the line of largest area was the one that is measured strongest in 8 of 10 crystals (whose spectra we took from memory), and no efficiency was set against a measured one."}, "notes": ["Strongest means of largest area. Widths aren't calculated, and a narrow line may stand taller.", "Only a few kinds of bond are examined in naming a mode's motion, so it may also stretch others.", "The values leave out spin–orbit coupling.", "The remaining notes are on the crystal's structure and ground state.", "The gap in r²SCAN is typically 20 to 30% too narrow, by our tests."], "caution": "Some of these results are doubtful; see the notes after them.", "values": {"lines_allowed_by_symmetry": 18, "strongest_line_cm-1": 649, "strongest_line_percent_of_area": 18, "strongest_line_efficiency_1e-9_per_cm_per_sr": 39, "total_efficiency_1e-9_per_cm_per_sr": 220, "lines": [{"frequency_cm-1": 89, "symmetry": "Bg", "area_percent_of_strongest": 9, "kinetic_energy_and_motion": "Hf 83%"}, {"frequency_cm-1": 133, "symmetry": "Bg", "area_percent_of_strongest": 48, "kinetic_energy_and_motion": "Hf 68%, Sr 27%"}, {"frequency_cm-1": 140, "symmetry": "Ag", "area_percent_of_strongest": 8, "kinetic_energy_and_motion": "Sr 97%"}, {"frequency_cm-1": 144, "symmetry": "Ag", "area_percent_of_strongest": 26, "kinetic_energy_and_motion": "Sr 92%"}, {"frequency_cm-1": 185, "symmetry": "Bg", "area_percent_of_strongest": 6, "kinetic_energy_and_motion": "Sr 53%, Hf 34%"}, {"frequency_cm-1": 226, "symmetry": "Ag", "area_percent_of_strongest": 45, "kinetic_energy_and_motion": "O 86%"}, {"frequency_cm-1": 242, "symmetry": "Bg", "area_percent_of_strongest": 24, "kinetic_energy_and_motion": "O 89%"}, {"frequency_cm-1": 249, "symmetry": "Ag", "area_percent_of_strongest": 22, "kinetic_energy_and_motion": "Hf 78%, O 15%"}, {"frequency_cm-1": 359, "symmetry": "Bg", "area_percent_of_strongest": 10, "kinetic_energy_and_motion": "O 97%; stretches Hf–O"}, {"frequency_cm-1": 368, "symmetry": "Ag", "area_percent_of_strongest": 22, "kinetic_energy_and_motion": "O 99%"}, {"frequency_cm-1": 423, "symmetry": "Ag", "area_percent_of_strongest": 17, "kinetic_energy_and_motion": "O 100%; stretches Hf–O"}, {"frequency_cm-1": 436, "symmetry": "Bg", "area_percent_of_strongest": 52, "kinetic_energy_and_motion": "O 97%; stretches Hf–O"}, {"frequency_cm-1": 464, "symmetry": "Bg", "area_percent_of_strongest": 20, "kinetic_energy_and_motion": "O 98%; stretches Hf–O"}, {"frequency_cm-1": 503, "symmetry": "Ag", "area_percent_of_strongest": 11, "kinetic_energy_and_motion": "O 99%; stretches Hf–O"}, {"frequency_cm-1": 529, "symmetry": "Bg", "area_percent_of_strongest": 88, "kinetic_energy_and_motion": "O 99%; stretches Hf–O"}, {"frequency_cm-1": 554, "symmetry": "Ag", "area_percent_of_strongest": 45, "kinetic_energy_and_motion": "O 99%; stretches Hf–O"}, {"frequency_cm-1": 649, "symmetry": "Ag", "area_percent_of_strongest": 100, "kinetic_energy_and_motion": "O 99%; stretches Hf–O"}, {"frequency_cm-1": 662, "symmetry": "Ag", "area_percent_of_strongest": 8, "kinetic_energy_and_motion": "O 100%; stretches Hf–O"}], "optical_modes_by_where_symmetry_allows_them": {"Raman": "10Ag + 8Bg", "infrared": "7Au + 11Bu"}, "mean_electronic_permittivity": 3.53}, "structure": {"cell": {"a": 11.859, "b": 6.515, "c": 5.451, "beta": 110.71}, "sites": [["Sr", "4i", 0.2798, 0, 0.8409], ["Hf", "2a", 0, 0, 0], ["Hf", "4h", 0, 0.2629, 0.5], ["O", "4i", 0.0961, 0, 0.4071], ["O", "4i", 0.3969, 0, 0.5445], ["O", "8j", 0.1027, 0.2169, 0.8912]], "relaxed_in": "r²SCAN", "starting_structure": "a calculated one from the Alexandria database"}, "ground_state": {"method": "r²SCAN", "program": "dft", "energy_above_hull_meV_per_atom": 69, "magnetic_order": "none"}, "notes_on_the_results": {"notes": ["The line at 529 cm⁻¹ is 88% as strong as the strongest, so a small error could make them change places.", "In the vibration at 649 cm⁻¹, with the largest move of an atom taken as 0.1 Å, the first-order changes of length include +0.02 to +0.07 Å for Hf–O (2.04 to 2.21 Å long, and changing most at 2.04) and −0.09 to −0.01 Å for Sr–O (2.46 to 2.63 Å long, and changing most at 2.47).", "For the three strongest lines, the sites with at least 15% of the kinetic energy are: O2 (58%) and O3 (30%) in the Ag line at 649 cm⁻¹; O3 (90%) in the Bg line at 529 cm⁻¹; O3 (87%) in the Bg line at 436 cm⁻¹. An element's sites are numbered in the structure's order.", "A separate calculation of its harmonic spectrum, by frozen waves, found no imaginary mode at its own wavevectors."]}, "run_times": {"this_property": ["r²SCAN DFPT Γ-point phonons, permittivity and Born charges with their ground state (13 atoms, 48 k-points, further k-points of its own for the field's response): 5 s on one H100 GPU.", "r²SCAN DFPT Raman tensors and χ⁽²⁾ with their ground state (13 atoms, 3×3×3 k-mesh, 80-point k-mesh for the density and further k-points of its own for the field's response): 76 s on 16 vCPUs (AMD EPYC).", "Together these used 20 vCPU-minutes and 5 s of an H100."]}}